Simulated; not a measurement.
{"formula": "Sc6Zr2O", "space_group": "C2/m", "property": "phonon-limited electrical resistivity", "method": {"name": "An attempt at harmonic phonons and their coupling to each spin's electrons by linear response in PBEsol, without spin–orbit coupling", "program": "dft", "known_error": "It leaves out magnons and disorder of the spins, and in our tests it gave 0.24 to 0.79 times the measured resistivities of seven magnets that are ordered at 300 K, and Fe's current a polarisation of 21%, against 77% measured in a film (arXiv:2412.20531)."}, "notes": ["It's in PBEsol since we don't run r²SCAN's linear response on magnets."], "caution": "The crystal's structure or ground state is in some doubt; see the notes after the results.", "structure": {"cell": {"a": 11.775, "b": 3.207, "c": 10.168, "beta": 90.94}, "sites": [["Sc", "4i", 0.1676, 0, 0.1257], ["Sc", "4i", 0.4378, 0, 0.6221], ["Sc", "4i", 0.4341, 0, 0.1256], ["Zr", "4i", 0.1765, 0, 0.6227], ["O", "2a", 0, 0, 0]], "relaxed_in": "r²SCAN", "starting_structure": "a calculated one from the Alexandria database"}, "values": {"resistivity_300K_microohm_cm": null}, "ground_state": {"method": "r²SCAN", "program": "dft", "energy_above_hull_meV_per_atom": 59, "magnetic_order": "antiferromagnetic"}, "notes_on_the_results": {"notes": ["No value is given. PBEsol loses its moments, so the response would be of another state than the ground state's. Either state may be the real one.", "The remaining notes are on the crystal's structure and ground state.", "DFT often gives a metal weak moments that the real one lacks, so this one's may not be real."]}, "run_times": {"this_property": ["PBEsol single point (18 atoms, 40 k-points, spin-polarised): 20 s on 4 vCPUs (Intel Xeon 6975P-C).", "PBEsol single point, 2 runs (18 atoms, 320 k-points): 20 s and 37 s (spin-polarised) on 16 vCPUs (AMD EPYC).", "PBEsol relaxation (18 atoms, 96 k-points, 6 steps): 21 s on 16 vCPUs (AMD EPYC).", "Together these used 22 vCPU-minutes."]}}